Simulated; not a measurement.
{"formula": "ScPt2Cu", "space_group": "P4/mmm", "property": "Bader charges", "method": {"name": "r²SCAN, with Bader's analysis of the density", "program": "our DFT code", "known_error": "In our tests on over 100 crystals, our DFT code's and VASP's mean charges of an element differed by 0.01 e in the median, and by about 0.3 e at most, in perchlorates, where our DFT code's match a calculation with all the electrons."}, "notes": ["A Bader charge is not an oxidation state: in a salt it's usually smaller, and in an alloy it also counts how the atoms share the space.", "Our own script averages the atoms' charges, and gives any maximum of the density on a bond between two like atoms of a non-metal or metalloid to those atoms.", "Electrons between the atoms, as in an electride, count as an atom's unless the density has a maximum there.", "The values leave out spin–orbit coupling."], "structure": {"cell": {"a": 4.022, "c": 3.724}, "sites": [["Sc", "1a", 0, 0, 0], ["Pt", "2e", 0, 0.5, 0.5], ["Cu", "1c", 0.5, 0.5, 0]], "relaxed_in": "r²SCAN", "starting_structure": "a calculated one from the Open Quantum Materials Database"}, "values": {"mean_charges_e": {"Sc": 1.69, "Pt": -0.91, "Cu": 0.13}, "mean_basin_volumes_Å3": {"Sc": 9.2, "Pt": 19.6, "Cu": 11.8}}, "ground_state": {"method": "r²SCAN", "program": "our DFT code", "energy_above_hull_meV_per_atom": 0, "magnetic_order": "none"}, "run_times": {"this_property": ["Our DFT code, r²SCAN single point with Bader charges (4 atoms, 3,528 k-points): 21 s on 4 vCPUs (AMD EPYC)."]}}